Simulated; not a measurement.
{"formula": "Tl2HgSnTe4", "space_group": "I-42m", "property": "dielectric response", "method": {"name": "r²SCAN perturbation theory for the field, and r²SCAN+rVV10 finite displacements for the vibrations, at 0 K", "program": "dft", "known_error": "In our tests against measurements, in r²SCAN, electronic permittivities of main-group and closed-shell compounds were typically 4% too high (65 crystals), and static ones from 20 to 40 were 16% off (20, mostly measured at room temperature)."}, "notes": ["The indices and the reflectance, at normal incidence, hold well below the gap and above the vibrations, and the polarisability is by Clausius and Mossotti's relation. A single permittivity is a mean over directions, and the single index and the reflectance follow from the mean electronic permittivity. The principal indices are listed lowest first, and the birefringence is their spread.", "Tensors have x along a and y in the plane of a and b, and a Born tensor is that of the atom at its site's listed position, with a row for each direction of the field.", "The listed frequencies are harmonic, at Γ and transverse, with each degenerate set given once. Stability away from Γ wasn't calculated.", "The static permittivity is for a cell that keeps its shape, so it leaves out any part from a piezoelectric strain.", "The values leave out spin–orbit coupling."], "caution": "Some of these results are doubtful; see the notes after them.", "values": {"static_permittivity": 31.6, "electronic_permittivity": 13.6, "ionic_permittivity": 18.0, "refractive_index": 3.69, "principal_refractive_indices": [3.585, 3.585, 3.897], "birefringence": 0.313, "reflectance_below_the_gap": 0.329, "electronic_polarisability_Å3_per_formula_unit": 50.2, "static_permittivity_tensor": [[27.3, 0, 0], [0, 27.3, 0], [0, 0, 40.2]], "electronic_permittivity_tensor": [[12.8, 0, 0], [0, 12.8, 0], [0, 0, 15.2]], "born_charges_e": [{"site": "Tl", "mean": 2.5, "tensor": [[2.91, 0, 0], [0, 2.48, 0], [0, 0, 2.12]]}, {"site": "Hg", "mean": 2.9, "tensor": [[2.38, 0, 0], [0, 2.38, 0], [0, 0, 3.94]]}, {"site": "Sn", "mean": 2.94, "tensor": [[2.33, 0, 0], [0, 2.33, 0], [0, 0, 4.18]]}, {"site": "Te", "mean": -2.71, "tensor": [[-2.52, 0.04, -0.56], [0.04, -2.52, -0.56], [0.02, 0.02, -3.09]]}], "infrared_active_frequencies_cm-1": [24, 25, 34, 43, 73, 75, 93, 110, 174, 186], "permittivity_that_each_adds": [0.92, 6.01, 0.0, 3.65, 4.42, 0.23, 0.29, 1.86, 0.38, 0.24], "other_optical_frequencies_cm-1": [30, 73, 77, 102, 128], "highest_polar_longitudinal_frequency_cm-1": 192}, "structure": {"cell": {"a": 8.491, "c": 7.223}, "sites": [["Tl", "4c", 0, 0.5, 0], ["Hg", "2a", 0, 0, 0], ["Sn", "2b", 0, 0, 0.5], ["Te", "8i", 0.1819, 0.1819, 0.2606]], "relaxed_in": "r²SCAN+rVV10", "starting_structure": "a measured one from the Crystallography Open Database"}, "ground_state": {"method": "r²SCAN+rVV10", "program": "dft", "energy_above_hull_meV_per_atom": 0, "magnetic_order": "none"}, "notes_on_the_results": {"notes": ["The least direct gap is only 0.62 eV in r²SCAN+rVV10, whose gaps are usually too narrow, so the electronic permittivity and the figures that grow with it may be too large. In our tests r²SCAN's ε∞ was 7% above measurement in GaAs, but 29% in Cu₂O, whose band edge has d states.", "Of the 18.0 that the ions add to the mean permittivity, 6.01 comes from the vibration at 25 cm⁻¹ (kinetic energy 67% Tl and 19% Te), 4.42 from that at 73 cm⁻¹ (81% Te) and 3.65 from that at 43 cm⁻¹ (42% Tl, 34% Te and 23% Sn). The lowest vibration that adds 0.1 or more is at 24 cm⁻¹ (64% Tl, 24% Hg and 11% Te), and adds 0.92. The polar vibrations' mean frequency, weighted by what each adds and taken over inverse squares, is 35 cm⁻¹.", "The lowest optical vibration's kinetic energy is 64% Tl, 24% Hg and 11% Te, and the highest one's 54% Sn and 42% Te.", "With so narrow a gap the electronic permittivity can be far off.", "The remaining notes are on the crystal's structure and ground state.", "In r²SCAN+rVV10, a gap as narrow as this crystal's is often half the real one, or less."]}, "run_times": {"this_property": ["r²SCAN+rVV10 finite-difference Γ-point phonons with their ground state, 2 runs (8 atoms): 60 s (144 k-points) and 3.2 min (576 k-points) on 16 vCPUs (AMD EPYC).", "r²SCAN DFPT permittivity and Born charges with their ground state (8 atoms, 144 k-points, 504-point k-mesh for the density and further k-points of its own for the field's response): 35 min on 4 vCPUs (AMD EPYC 7R43).", "Together these used 3.5 vCPU-hours."]}}